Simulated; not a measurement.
{"formula": "BaPd2SnAs", "space_group": "P4/nmm", "property": "electric field gradients and quadrupole couplings", "method": {"name": "r²SCAN", "program": "dft", "known_error": "In our tests on 74 crystals, 83 quadrupole couplings of various elements lay typically 10% from the measured ones, and within 25% four times in five, though small ones can be far off."}, "notes": ["The gradients are for atoms at rest. Vzz is the tensor's principal value of largest size. A coupling is the size of eQVzz/h, for the isotope's tabulated quadrupole moment Q (Stone, IAEA, INDC(NDS)-0833, 2021). A site's number counts its element's sites in the structure's order.", "Spin–orbit coupling is left out, which can move the gradients at and beside Sn. In our tests it moved some heavy elements' by next to nothing, and Bi's in Bi₂Se₃ by over half."], "caution": "Some of these results are doubtful; see the notes after them.", "structure": {"origin_choice": 2, "cell": {"a": 4.565, "c": 10.797}, "sites": [["Ba", "2c", 0.25, 0.25, 0.2326], ["Pd", "2a", 0.75, 0.25, 0], ["Pd", "2c", 0.25, 0.25, 0.6413], ["Sn", "2b", 0.75, 0.25, 0.5], ["As", "2c", 0.25, 0.25, 0.8817]], "relaxed_in": "r²SCAN", "starting_structure": "a calculated one from the Open Quantum Materials Database"}, "values": {"sites": {"Ba": {"Vzz_1e21_V_per_m2": 2.66, "asymmetry": 0.0, "isotope": "137Ba", "quadrupole_coupling_size_MHz": 15.2, "highest_NQR_line_MHz": 7.58}, "Pd1": {"Vzz_1e21_V_per_m2": null}, "Pd2": {"Vzz_1e21_V_per_m2": null}, "Sn": {"Vzz_1e21_V_per_m2": -14.6, "asymmetry": 0.0}, "As": {"Vzz_1e21_V_per_m2": 3.42, "asymmetry": 0.0, "Vzz_axis": "along c (towards a neighbouring Pd)", "isotope": "75As", "quadrupole_coupling_size_MHz": 25.7, "highest_NQR_line_MHz": 12.8}}}, "ground_state": {"method": "r²SCAN", "program": "dft", "energy_above_hull_meV_per_atom": 43, "magnetic_order": "none"}, "notes_on_the_results": {"notes": ["In 10²¹ V/m², Vzz comes out as +3.98 (asymmetry 0.00) at Pd1 and −2.59 (asymmetry 0.00) at Pd2. That isn't given as a value, since it's what is left of large parts that cancel, on which our codes have disagreed.", "By Löwdin's projections, As's p orbital along the axis of Vzz holds 1.19 electrons, and the two across it 1.23 each on average. These counts move charge from anions to cations, so they compare only between sites with like neighbours, and to about 0.03 electron. In our tests an imbalance of under 0.2 electron followed the gradient poorly.", "At Ba and Sn, a coarser mesh of k-points may change the gradient by up to a quarter, or by 0.04 × 10²¹ V/m² where it is small."]}, "run_times": {"this_property": ["r²SCAN single point with electric field gradients (10 atoms, 1,690 k-points): 16 s on 16 vCPUs (AMD EPYC).", "r²SCAN single point with electric field gradients (10 atoms, 784 k-points): 23 s on 4 vCPUs (AMD EPYC).", "r²SCAN single point (10 atoms, 384 k-points): 33 s on 4 vCPUs (AMD EPYC).", "Together these used 8.0 vCPU-minutes."]}}